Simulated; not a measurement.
{"formula": "Rb3SrCd2Br9", "space_group": "P-3m1", "property": "relaxed structure and formation energy", "method": {"name": "r²SCAN+rVV10", "program": "dft"}, "notes": ["A learned potential took the relaxation's first steps, and DFT finished it. No distortion of lower symmetry was looked for, except any that an order of spins or orbitals brings, so the crystal may be unstable against one.", "The hull is built from a list of measured and predicted phases of these elements, in the same method. Most of those were relaxed by a learned potential and then loosely by DFT, which in a few left the potential's cell as it was.", "A label such as Rb1 counts that element's sites, in the structure's order.", "The formation energy is relative to bcc Rb, fcc Sr (ferromagnetic in r²SCAN+rVV10, unlike the real metal; the moments lower that metal by about 8 meV per Sr atom), hcp Cd and solid Br₂.", "Our list of phases has no other structure of this formula, so none was compared.", "The gap of a halide in r²SCAN+rVV10 is typically 25 to 35% too narrow, by our tests."], "structure": {"cell": {"a": 7.864, "c": 9.868}, "sites": [["Rb", "1a", 0, 0, 0], ["Rb", "2d", "1/3", "2/3", 0.3], ["Sr", "1b", 0, 0, 0.5], ["Cd", "2d", "1/3", "2/3", 0.8401], ["Br", "3e", 0.5, 0, 0], ["Br", "6i", 0.1703, 0.8297, 0.6827]], "relaxed_in": "r²SCAN+rVV10", "before_relaxation": {"source": "a calculated one from the Alexandria database", "space_group": "P-3m1", "cell": {"a": 8.013, "c": 10.102}, "sites": [["Rb", "1a", 0, 0, 0], ["Rb", "2d", "1/3", "2/3", 0.2892], ["Sr", "1b", 0, 0, 0.5], ["Cd", "2d", "1/3", "2/3", 0.837], ["Br", "3e", 0.5, 0, 0], ["Br", "6i", 0.1693, 0.8307, 0.6836]]}}, "values": {"formation_energy_eV_per_atom": -1.667, "energy_above_hull_meV_per_atom": 68, "cohesive_energy_eV_per_atom": 3.03, "band_gap_eV": 2.81, "gap_is_direct": false, "least_direct_gap_eV": 2.86, "density_g_per_cm3": 4.05, "volume_Å3_per_atom": 35.24, "magnetic_order": "none", "dimensions_of_bonding": 3, "is_polar": false, "nearest_neighbours_Å": {"Cd–Br": 2.71, "Sr–Br": 2.94, "Rb–Br": 3.73}, "neighbours": {"Rb1": "12 Br (6 at 3.90 and 6 at 3.93 Å) [RbBr₁₂ cuboctahedron]", "Rb2": "12 Br (3 at 3.73, 6 at 3.94 and 3 at 4.38 Å) [RbBr₁₂ cuboctahedron]", "Sr": "6 Br at 2.94 Å [SrBr₆ octahedron, angles 86 to 94°]", "Cd": "6 Br (3 at 2.71 and 3 at 2.76 Å) [CdBr₆ octahedron]", "Br1": "2 Cd at 2.76 Å (180° apart) and 4 Rb (2 at 3.73 and 2 at 3.93 Å)", "Br2": "1 Cd at 2.71 Å, 1 Sr at 2.94 Å and 4 Rb (1 at 3.90, 2 at 3.94 and 1 at 4.38 Å)"}, "lowest_mixture_of_other_formulas": [{"formula": "RbCdBr3", "space_group": "Pnma", "share_of_atoms": 0.611, "formation_energy_eV_per_atom": -1.463, "structure_is_from": "the Materials Project"}, {"formula": "RbSr2Br5", "space_group": "P2_1/c", "share_of_atoms": 0.267, "formation_energy_eV_per_atom": -2.347, "structure_is_from": "the Materials Project"}, {"formula": "Rb4CdBr6", "space_group": "R-3c", "share_of_atoms": 0.122, "formation_energy_eV_per_atom": -1.758, "structure_is_from": "the Materials Project"}], "energy_above_that_mixture_meV_per_atom": 68}, "notes_on_the_results": {"notes": ["Through its 6 Br, Sr shares corners with 6 Cd. Through its 6 Br, Cd shares corners with 3 Sr and 3 Cd (Cd–Br–Cd 180°). That count leaves out Rb.", "No moments survive from a start with parallel spins.", "The band gap is indirect, from A to Γ. The least direct gap lies at Γ."], "on_the_method": {"known_error": "On compounds with a large volume per atom in our tests, it missed measured formation enthalpies by 0.06 eV per atom and volumes by 1.7% on average. Its competing phases and elements may have used any of our builds. Put on one zero, their energies agreed within 0.13 meV per atom in nine of ten, but about one magnetic run in fifty ended in another state."}}, "run_times": {"relaxation_and_ground_state": ["The learned potential PET-MAD, first guess at the structure, which DFT may not use (15 atoms): 11 s on 4 vCPUs (AMD EPYC).", "r²SCAN+rVV10 single point (15 atoms, 18 k-points, spin-polarised): 20 s on 4 vCPUs (Intel Xeon).", "r²SCAN+rVV10 relaxation (15 atoms, 18 k-points, 6 steps): 43 s on 4 vCPUs (Intel Xeon).", "r²SCAN+rVV10 relaxation (15 atoms, 100 k-points, 2 steps): 9 s on 16 vCPUs (Intel Xeon).", "r²SCAN+rVV10 single point with band energies, 2 runs (15 atoms, 18 k-points): 12 s (bands at 20 k-points) and 14 s (bands at 44 k-points) on 16 vCPUs (Intel Xeon).", "Together these used 14 vCPU-minutes."]}}